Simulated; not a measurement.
{"material": "amorphous Hf₅₃La₃₈Zr₉ oxide", "nominal_atomic_percent": {"Hf": 18.86, "La": 13.52, "O": 64.41, "Zr": 3.2}, "how_its_cells_were_made": "The learned potential PET-MAD-S 1.6 cooled 6 melts of about 101 atoms (starting temperature 4400 to 4500 K) at 97 to 99 K/ps, with its pressure corrected to DFT's, to 45% of their starting temperature, and then to 300 K in a few ps. VASP, in r²SCAN+rVV10 without spin, then relaxed each glass's atoms and volume at 0 K. Springs kept the hot anions from pairing. So fast a quench leaves more disorder than a real glass has, and the composition may really crystallise or unmix.", "cells": 6, "density": {"method": "The volume that VASP's r²SCAN+rVV10 gave after the learned potential's quench.", "known_error": "It was 4% from the measured density (root mean square) in 45 oxide glasses and dense films.", "g_per_cm3": 7.84}, "thermal_conductivity": {"method": "Calculated by the harmonic theory of Allen and Feldman, in r²SCAN+rVV10 without spin, by our plane-wave PAW DFT code. That relaxed each cell's atoms again at its volume, to 0.003 eV/Å, and found its force constants by perturbation theory, at 500 eV and Γ. They were interpolated to 4×4×4 wavevectors, with the long-ranged forces of the Born charges. A mode's diffusivity sums its couplings to the others by the heat flux, and we gave that sum's delta function a Gaussian's standard deviation of 0.96 to 1 meV, which is four spacings of the lower half of the modes. The modes have Bose–Einstein statistics, and the structure is frozen at every temperature. Anharmonicity, the long free paths of sound waves, any electrons' heat and a film's interfaces are left out.", "known_error": "It usually reads low, and it failed its check on films. For about 55 bulk oxide glasses at room temperature, it gave a median 0.8 of the measured value, and 0.65 to 1.1 for eight in ten. About a quarter of those were measured as diffusivities, which we multiplied by our own heat capacities. For 19 oxide and nitride films the median was 0.8 too, but that range was 0.5 to 1.6, and it predicted the changes between one laboratory's films no better than assuming none. In–Zn and In–Ga–Zn oxides read 0.45 to 0.75, and no oxide of Hf or Zr could be checked. Other temperatures are nearly unchecked, and the cold values can be much lower still, as Si₃N₄'s was at 100 K.", "numerical_tests": "In tests on three to fourteen oxide cells each, other k-points, a higher cutoff or HSE06 moved the value at 300 K by under 2%. Twice the atoms moved Al₂O₃'s by 2%, and SiO₂'s by −1 ± 8%. VASP's force constants, with our own sum, agreed within 3% in two cells.", "cautions": ["Some of these results are doubtful; see the notes after them."], "at_300_k_w_per_m_k": 0.783, "its_standard_error_over_the_cells": 0.01, "by_cell_at_300_k_w_per_m_k": {"1": 0.8, "2": 0.743, "3": 0.777, "4": 0.816, "5": 0.813, "6": 0.749}, "thermal_diffusivity_at_300_k_mm2_per_s": 0.332, "by_temperature_w_per_m_k": {"100 K": 0.413, "150 K": 0.557, "200 K": 0.661, "250 K": 0.733, "300 K": 0.783, "400 K": 0.844, "500 K": 0.877, "600 K": 0.896}, "notes_on_the_results": {"cautions": ["In cells 1 and 6, some interpolated modes away from Γ are imaginary, and are left out."]}}, "minimum_thermal_conductivity": {"method": "Cahill and Pohl's formula, for comparison, with the speeds of sound from Voigt's averages of VASP's r²SCAN+rVV10 elastic constants. For those a learned potential proposed how the ions follow a strain.", "known_error": "For about 75 oxides and nitrides, the value at 300 K was a median 1.0 times the measured one, and 0.7 to 1.6 for eight in ten. Such cells' Young's moduli average about a fifth under the measured ones, so the speeds are probably a tenth low.", "longitudinal_and_transverse_speeds_km_per_s": [4.66, 2.36], "at_300_k_w_per_m_k": 0.82, "at_high_temperature_w_per_m_k": 0.9}, "thermodynamics": {"method": "Our harmonic sums over the same r²SCAN+rVV10 modes of our DFT code, at constant volume.", "known_error": "They weren't checked against measurements. They leave out anharmonicity, expansion, the glass transition and the configurational entropy.", "heat_capacity_j_per_g_k": {"100 K": 0.137, "150 K": 0.198, "200 K": 0.244, "250 K": 0.277, "300 K": 0.301, "400 K": 0.33, "500 K": 0.346, "600 K": 0.355}, "vibrational_entropy_at_300_k_j_per_k_and_mole_of_atoms": 22.5, "zero_point_energy_mev_per_atom": 60.8}, "vibrations": {"method": "Our sums over the same harmonic r²SCAN+rVV10 modes and Allen–Feldman diffusivities of our DFT code, with the cells pooled. A participation ratio is 1 where all atoms share a mode's energy equally.", "known_error": "They weren't checked against measurements. In four cells of various glasses, VASP's wavenumbers agreed within about 5 cm⁻¹ (root mean square). So small a cell describes the lowest band poorly, and overstates a localised mode's participation ratio.", "columns": ["per cent of the modes", "their mean diffusivity in mm²/s", "per cent of the conductivity at 300 K", "their mean participation ratio at Γ", "per cent of the infrared intensity at Γ, by the Born charges of every cell"], "by_wavenumber_per_cm": {"0 to 50": [2.5, 0.75, 7.0, 0.2, 0.3], "50 to 100": [9.9, 0.456, 17.0, 0.25, 1.2], "100 to 150": [11.5, 0.392, 16.7, 0.28, 2.6], "150 to 200": [9.7, 0.303, 10.5, 0.34, 5.3], "200 to 250": [8.6, 0.241, 7.2, 0.37, 8.9], "250 to 300": [7.4, 0.277, 6.8, 0.35, 16.2], "300 to 350": [7.5, 0.302, 7.0, 0.34, 18.1], "350 to 400": [7.4, 0.306, 6.6, 0.34, 13.7], "400 to 450": [7.1, 0.303, 5.8, 0.33, 9.9], "450 to 500": [6.8, 0.289, 5.0, 0.3, 8.6], "500 to 550": [6.0, 0.287, 4.0, 0.29, 5.5], "550 to 600": [5.1, 0.277, 3.0, 0.28, 4.6], "600 to 650": [3.2, 0.281, 1.7, 0.25, 2.2], "650 to 700": [3.1, 0.222, 1.2, 0.22, 1.5], "700 to 750": [2.8, 0.13, 0.6, 0.15, 0.9], "750 to 800": [1.2, 0.038, 0.1, 0.07, 0.5], "800 to 850": [0.2, 0.007, 0.0, 0.03, 0.1]}}, "dielectric_response": {"method": "Perturbation theory in r²SCAN+rVV10 by our DFT code, on a shifted 2×2×2 mesh, with the ions' part from the harmonic modes at Γ. One soft mode can dominate that part in a cell, so these are medians over every cell.", "known_error": "These weren't themselves checked against measurements. In 356 oxide cells both constants were a median 2% above those of a method in VASP, whose static constant erred by about 25% against measured oxides. That one was 1.6 to 1.8 times too high for five of nine films with much La or Zr, and only 0.4 to 0.6 of the four highest measured constants, those of Nb₂O₅, SrTa₂O₆, LaLuO₃ and a bismuth borate.", "electronic_dielectric_constant": 4.29, "static_dielectric_constant": 23.8, "mean_born_charges_e": {"Hf": 4.82, "La": 4.24, "O": -2.56, "Zr": 4.95}}, "run_times": ["r²SCAN+rVV10 relaxation, perturbation theory with a field and Allen–Feldman sums in our DFT code, 6 runs (99 to 101 atoms): 817 to 956 s each on 16 vCPUs (AMD EPYC)."]}